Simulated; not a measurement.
{"formula": "PbPd2O4", "space_group": "I4_1/a", "property": "Bader charges", "method": {"name": "r²SCAN, with Bader's analysis of the density", "program": "our DFT code", "known_error": "In our tests on over 100 crystals, our DFT code's and VASP's mean charges of an element differed by 0.01 e in the median, and by about 0.3 e at most, in perchlorates, where our DFT code's match a calculation with all the electrons."}, "notes": ["A Bader charge is not an oxidation state: in a salt it's usually smaller, and in an alloy it also counts how the atoms share the space.", "Our own script averages the atoms' charges, and gives any maximum of the density on a bond between two like atoms of a non-metal or metalloid to those atoms.", "Electrons between the atoms, as in an electride, count as an atom's unless the density has a maximum there.", "The values leave out spin–orbit coupling."], "caution": "The crystal's structure or ground state is in some doubt; see the notes after the results.", "structure": {"origin_choice": 2, "cell": {"a": 5.83, "c": 10.066}, "sites": [["Pb", "4a", 0, 0.25, 0.125], ["Pd", "8d", 0, 0, 0.5], ["O", "16f", 0.1612, 0.0532, 0.3265]], "relaxed_in": "r²SCAN", "starting_structure": "a calculated one from the Materials Project"}, "values": {"mean_charges_e": {"Pb": 1.85, "Pd": 0.98, "O": -0.96}, "mean_basin_volumes_Å3": {"Pb": 15.3, "Pd": 13.7, "O": 10.7}}, "ground_state": {"method": "r²SCAN", "program": "our DFT code", "energy_above_hull_meV_per_atom": 1, "magnetic_order": "none"}, "notes_on_the_results": {"notes": ["The remaining notes are on the crystal's structure and ground state.", "Learned potentials relaxed some other structures of this formula and put them higher, and DFT didn't calculate them, so one may still be lower."]}, "run_times": {"this_property": ["Our DFT code, r²SCAN single point with Bader charges (14 atoms, 576 k-points): 12 s on 16 vCPUs (AMD EPYC)."]}}